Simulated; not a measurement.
{"formula": "MnGa2S4", "space_group": "C2/c", "property": "Bader charges", "method": {"name": "r²SCAN, with Bader's analysis of the density", "program": "our DFT code", "known_error": "In our tests on over 100 crystals, our DFT code's and VASP's mean charges of an element differed by 0.01 e in the median, and by about 0.3 e at most, in perchlorates, where our DFT code's match a calculation with all the electrons."}, "notes": ["Sites are numbered by element in the order of the structure's list, and are given only where an element's atoms differ by 0.05 e or more.", "A Bader charge is not an oxidation state: in a salt it's usually smaller, and in an alloy it also counts how the atoms share the space.", "Our own script averages the atoms' charges, and gives any maximum of the density on a bond between two like atoms of a non-metal or metalloid to those atoms.", "The remaining notes are on the crystal's structure and ground state.", "A real form can lie above another if it is made at high pressure or temperature. DFT can also misrank two forms, as r²SCAN puts rutile above anatase, and hcp Co above bcc.", "r²SCAN can choose the wrong magnetic order, or give one to a crystal that really has none."], "caution": "The crystal's structure or ground state is in some doubt; see the notes after the results.", "structure": {"cell": {"a": 12.857, "b": 22.582, "c": 6.398, "beta": 108.42}, "sites": [["Mn", "4e", 0, 0.0442, 0.25], ["Mn", "4e", 0, 0.2184, 0.25], ["Mn", "4e", 0, 0.8703, 0.25], ["Ga", "8f", 0.186, 0.2992, 0.8545], ["Ga", "8f", 0.2101, 0.3744, 0.3834], ["Ga", "8f", 0.2145, 0.4596, 0.8849], ["S", "8f", 0.106, 0.0441, 0.9803], ["S", "8f", 0.1077, 0.1325, 0.4813], ["S", "8f", 0.117, 0.3014, 0.4882], ["S", "8f", 0.1293, 0.3819, 1.0024], ["S", "8f", 0.1278, 0.2165, 0.9965], ["S", "8f", 0.138, 0.4592, 0.5021]], "relaxed_in": "r²SCAN", "starting_structure": "a measured one from the Crystallography Open Database"}, "values": {"mean_charges_e": {"Mn": 1.31, "Ga": 1.32, "S": -0.99}, "charges_of_unlike_sites_e": {"S1": -1.08, "S2": -1.08, "S3": -0.96, "S4": -0.88, "S5": -1.02, "S6": -0.89}, "mean_basin_volumes_Å3": {"Mn": 11.7, "Ga": 12.6, "S": 27.5}}, "ground_state": {"method": "r²SCAN", "program": "our DFT code", "energy_above_hull_meV_per_atom": 14, "magnetic_order": "antiferromagnetic"}, "notes_on_the_results": {"notes": ["The remaining notes are on the crystal's structure and ground state.", "The crystal lies 14 meV per atom above another structure of this formula, one from the Materials Project in space group I-4.", "Without a U, the gap in r²SCAN of a compound with moments on an open d shell can be several times too narrow."]}, "run_times": {"this_property": ["Our DFT code, r²SCAN single point with Bader charges (84 atoms, 24 k-points, spin-polarised): 8.4 min on 16 vCPUs (AMD EPYC)."]}}